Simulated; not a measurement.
{"formula": "SbO2F", "space_group": "C2/c", "property": "infrared spectrum", "method": {"name": "r²SCAN, from the harmonic vibrations at Γ and the Born charges", "program": "dft", "known_error": "In our tests of r²SCAN on 200 measured infrared and Raman lines of 41 crystals, half of the frequencies were within 1.6% and nine in ten within 7%, soft ones worst, but no intensity was compared with a measurement."}, "notes": ["By symmetry, the optical modes are 4Ag + 5Bg, seen in Raman spectra alone; and 6Au + 6Bu, seen in infrared spectra alone.", "Only a few kinds of bond are examined in naming a mode's motion, so it may also stretch others.", "The lines are at their harmonic, transverse frequencies. Stability away from Γ wasn't calculated. Intensities are areas, averaged over directions and for a mole of the formula as it's written. A relative one has the largest as 100, and is null where symmetry forbids the line. Brackets give the direction of the field that is absorbed. Only the main shares of the kinetic energy are given.", "The values leave out spin–orbit coupling.", "The remaining notes are on the crystal's structure and ground state.", "The gap in r²SCAN is typically 20 to 30% too narrow, by our tests."], "caution": "Some of these results are doubtful; see the notes after them.", "values": {"infrared_active_lines": 12, "strongest_line_cm-1": 802, "its_intensity_km_per_mol": 620, "total_intensity_km_per_mol": 2448, "highest_polar_longitudinal_frequency_cm-1": 905, "lines": [{"frequency_cm-1": 175, "symmetry": "Au (∥ b)", "relative_intensity": 7, "raman_active": false, "kinetic_energy": "O 94%"}, {"frequency_cm-1": 184, "symmetry": "Bg", "relative_intensity": null, "raman_active": true, "kinetic_energy": "F 72%, O 28%"}, {"frequency_cm-1": 190, "symmetry": "Bu (⊥ b)", "relative_intensity": 29, "raman_active": false, "kinetic_energy": "F 37%, O 32%, Sb 31%"}, {"frequency_cm-1": 199, "symmetry": "Bu (⊥ b)", "relative_intensity": 30, "raman_active": false, "kinetic_energy": "F 56%, Sb 26%, O 17%"}, {"frequency_cm-1": 210, "symmetry": "Ag", "relative_intensity": null, "raman_active": true, "kinetic_energy": "O 64%, F 36%"}, {"frequency_cm-1": 215, "symmetry": "Au (∥ b)", "relative_intensity": 8, "raman_active": false, "kinetic_energy": "Sb 71%, F 28%"}, {"frequency_cm-1": 265, "symmetry": "Bu (⊥ b)", "relative_intensity": 27, "raman_active": false, "kinetic_energy": "O 54%, Sb 46%"}, {"frequency_cm-1": 275, "symmetry": "Au (∥ b)", "relative_intensity": 12, "raman_active": false, "kinetic_energy": "Sb 59%, O 37%"}, {"frequency_cm-1": 293, "symmetry": "Ag", "relative_intensity": null, "raman_active": true, "kinetic_energy": "O 54%, F 46%"}, {"frequency_cm-1": 313, "symmetry": "Au (∥ b)", "relative_intensity": 13, "raman_active": false, "kinetic_energy": "F 56%, Sb 43%"}, {"frequency_cm-1": 336, "symmetry": "Bg", "relative_intensity": null, "raman_active": true, "kinetic_energy": "O 73%, F 27%"}, {"frequency_cm-1": 373, "symmetry": "Ag", "relative_intensity": null, "raman_active": true, "kinetic_energy": "O 82%, F 18%"}, {"frequency_cm-1": 395, "symmetry": "Bu (⊥ b)", "relative_intensity": 56, "raman_active": false, "kinetic_energy": "F 58%, Sb 29%"}, {"frequency_cm-1": 401, "symmetry": "Bg", "relative_intensity": null, "raman_active": true, "kinetic_energy": "F 98%"}, {"frequency_cm-1": 434, "symmetry": "Au (∥ b)", "relative_intensity": 14, "raman_active": false, "kinetic_energy": "O 56%, Sb 43%"}, {"frequency_cm-1": 464, "symmetry": "Bu (⊥ b)", "relative_intensity": 12, "raman_active": false, "kinetic_energy": "O 54%, F 27%, Sb 19%"}, {"frequency_cm-1": 475, "symmetry": "Bg", "relative_intensity": null, "raman_active": true, "kinetic_energy": "O 99%"}, {"frequency_cm-1": 619, "symmetry": "Ag", "relative_intensity": null, "raman_active": true, "kinetic_energy": "O 100%", "motion": "stretches Sb–O"}, {"frequency_cm-1": 802, "symmetry": "Bu (⊥ b)", "relative_intensity": 100, "raman_active": false, "kinetic_energy": "O 92%", "motion": "stretches Sb–O"}, {"frequency_cm-1": 808, "symmetry": "Au (∥ b)", "relative_intensity": 87, "raman_active": false, "kinetic_energy": "O 92%", "motion": "stretches Sb–O"}, {"frequency_cm-1": 860, "symmetry": "Bg", "relative_intensity": null, "raman_active": true, "kinetic_energy": "O 98%", "motion": "stretches Sb–O"}]}, "structure": {"cell": {"a": 9.114, "b": 4.899, "c": 5.252, "beta": 120.86}, "sites": [["Sb", "4c", 0.25, 0.25, 0], ["O", "8f", 0.1867, 0.0707, 0.2545], ["F", "4e", 0, 0.6145, 0.25]], "relaxed_in": "r²SCAN", "starting_structure": "a calculated one from the Materials Project"}, "ground_state": {"method": "r²SCAN", "program": "dft", "energy_above_hull_meV_per_atom": 40, "magnetic_order": "none"}, "notes_on_the_results": {"notes": ["The second strongest line, at 808 cm⁻¹, is 87% as strong as the strongest, so a small error could make them change places.", "The Born charges, as means over directions and each element's atoms, are 4.96 for Sb, −1.75 for O and −1.45 for F. A line's dipole needn't follow from the mean Born charges, since their principal values run from −2.97 to −0.96 for O and from −2.64 to −0.80 for F.", "The remaining notes are on the crystal's structure and ground state.", "The crystal lies 40 meV per atom above another structure of this formula, one from our own calculations in space group P2_1/c, whose strongest bonds, judged by their lengths, form layers."]}, "run_times": {"this_property": ["r²SCAN DFPT Γ-point phonons, permittivity and Born charges with their ground state (8 atoms, 144 k-points, further k-points of its own for the field's response): 23 s on 16 vCPUs (Intel Xeon)."]}}